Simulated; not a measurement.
{"formula": "Rb3Co(NO3)Cl4", "space_group": "Pnma", "property": "effective masses", "method": {"name": "r²SCAN+U without spin–orbit coupling or phonons, as the bare bands' conductivity masses, averaged over each edge's carriers at 300 K", "program": "The DFT code and BoltzTraP2 26.3.1"}, "notes": ["A carrier's mass is the harmonic mean over directions.", "The distance to the next band is the least at one k-point, among the states within 0.1 eV of the edge.", "The moments are held in their order, which a real crystal may have lost at 300 K. Another order, even of nearly the same energy, can halve or double a heavy mass.", "Values are capped at 50 mₑ. A heavier mass is only rough, and the interpolation's noise can make it far too light.", "These masses can depend strongly on the U, and with the same U two codes differed by a quarter in one of our tests. Real carriers in such a crystal may hop as small polarons, which are left out.", "Coordinates of k are in the reciprocal axes of the conventional cell.", "The remaining notes are on the crystal's structure and ground state.", "In our tests on five chlorides and bromides, the gap in r²SCAN with a U was up to 1.5 eV too narrow.", "r²SCAN+U can choose the wrong magnetic order, or give one to a crystal that really has none."], "caution": "Some of these results are doubtful; see the notes after them.", "values": {"electron_mass_mₑ": "over 50", "electron_masses_by_direction_mₑ": {"along b": 39, "along a": "over 50", "along c": "over 50"}, "electron_density_of_states_mass_mₑ": 18, "effective_density_of_conduction_states_at_300_K_per_cm3": 2e+21, "conduction_bottom_at": "zone-boundary point k = (0, 0.5, 0)", "distance_to_the_next_conduction_band_of_its_spin_eV": 0.0, "hole_mass_mₑ": 8.6, "hole_masses_by_direction_mₑ": {"along a": 2.9, "along b": "over 50", "along c": "over 50"}, "hole_density_of_states_mass_mₑ": 12, "effective_density_of_valence_states_at_300_K_per_cm3": 9.9e+20, "valence_top_at": "Γ", "distance_to_the_next_valence_band_of_its_spin_eV": 0.0}, "structure": {"cell": {"a": 9.376, "b": 10.111, "c": 12.509}, "sites": [["Rb", "4c", 0.0842, 0.25, 0.0336], ["Rb", "8d", 0.1194, 0.5051, 0.3197], ["Co", "4c", 0.1787, 0.25, 0.5905], ["N", "4c", 0.3405, 0.25, 0.2732], ["Cl", "4c", 0.1232, 0.25, 0.7689], ["Cl", "4c", 0.4708, 0.25, 0.005], ["Cl", "8d", 0.197, 0.563, 0.0536], ["O", "4c", 0.2147, 0.25, 0.239], ["O", "8d", 0.0981, 0.6425, 0.7916]], "relaxed_in": "r²SCAN+U (U = 2.3 eV on Co)", "starting_structure": "a measured one from the Crystallography Open Database"}, "ground_state": {"method": "r²SCAN+U", "program": "dft", "energy_above_hull_meV_per_atom": 0, "magnetic_order": "antiferromagnetic", "kind_of_order_is_decided_in_this_method": false}, "notes_on_the_results": {"notes": ["Electrons, whose edge lies at the zone-boundary point k = (0, 0.5, 0): 38.7 mₑ along b, 270 along a and 7800 along c, with a harmonic mean of 100. Their density-of-states mass, with all bands and valleys, is 18.5 mₑ. At the edge's own wavevector, the next band of its spin lies 0.01 eV higher. Among the states within 0.1 eV of the edge, that vertical distance falls to zero.", "The valence band comes within 0.02 eV of its top at the zone-boundary point k = (0, 0.5, 0) too.", "Holes, whose edge lies at Γ: 2.90 mₑ along a, 310 along b and 3100 along c, with a harmonic mean of 8.63. Their band comes within 0.02 eV of that edge at the zone-boundary point k = (0, 0.5, 0), where the gap counts as direct. Their density-of-states mass, with all bands and valleys, is 11.6 mₑ. At the edge's own wavevector, the next band of its spin lies 0.01 eV lower. Among the states within 0.1 eV of the edge, that vertical distance falls to zero.", "The remaining notes are on the crystal's structure and ground state.", "The magnetic order is undecided, since the lowest states are too close to rank with confidence."], "on_the_method": {"known_error": "We have no test on magnets or on bands as narrow as its electrons' and holes', whose masses depend strongly on the functional and the U, and whose real carriers often hop as small polarons."}}, "run_times": {"this_property": ["r²SCAN+U single point with band energies, 8 runs (48 atoms, 36 k-points, spin-polarised): from 62 s (bands at 1 k-point) to 9.1 min (bands at 160 k-points) on 16 vCPUs (AMD EPYC), summing to 42 min.", "BoltzTraP2, band interpolation and Boltzmann transport (48 atoms, 28 bands, 139 irreducible k-points): 4 s on 4 vCPUs (AMD EPYC).", "Together these used 11 vCPU-hours."]}}